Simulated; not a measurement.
{"series": "the passivants of one O vacancy (at O224, a vacancy of O) in a stack of amorphous HfO₂ on amorphous In₂O₃, by the passivant", "what_changes": "the passivant", "about": "These values are gathered from the members' own records, and the series may have further members that aren't given here. A pair of members is compared in the methods that have both. The methods disagree on it if two put it in opposite orders, each by more than any stated margin, and it's otherwise too close to tell if one is within that margin. Signs are counted likewise. A percentage is null where the mean size is within the margin. Agreement between methods doesn't show that they're right.", "quantities": [{"quantity": "the energy that passivation takes up, in eV, with atoms exchanged with their elements and the Fermi level at mid-gap in amorphous In₂O₃"}, {"quantity": "the level +2/+1 with the passivant, in eV over the valence edge of amorphous In₂O₃", "methods_and_checks": ["Plane-wave PAW DFT, with waves that fade out about a cutoff of 510 eV and end at 561, the one k-point (¼, ¼, ¼) and 0.01 eV of Gaussian smearing. The meta-GGA r²SCAN and the screened hybrid HSE06 each relaxed all the atoms, at a fixed lattice. The learned potential PET-MAD proposed the forms. Each defect is in its lowest held charge, and a group such as OH is whole unless a note says otherwise. A layer's band edges are calculated apart, in the same functional on a k-mesh, and lined up by the potential at its inner atoms. They are the bulk material's, and lack a thin layer's confinement, though a monolayer's are those of the lone sheet. A crystal's have r²SCAN's shift from spin–orbit coupling, which nothing else has, and a glass's lie in the tails of its bands. Against 10 measured activation energies of H₂'s reaction with dangling bonds and of the H's loss, with zero-point terms, HSE06 was 0.35 eV off on average (16% of their size). That missed our marks, but beat predicting no change between like cases. The others' mean misses were: HISS 0.36 eV (17%), r²SCAN 0.39 eV (18%). At the Si and Ge of a channel, its barriers counted from H₂ in the gas were on average 0.33 eV too low (21%), and its energies to free an H atom 0.48 eV too high (18%). Some of the measured barriers count from H₂ dissolved in the oxide, which could move that first error by 0.1 eV (6%) either way. Those are all in Si, SiGe, SiC or SiO₂, and no other material's, passivant's or step's energy was checked. r²SCAN's anharmonic X–H stretches were on average 2.6% from 12 measured ones, some of them on free surfaces. That failed our check, as it did no better between like cases than predicting no change. Against 10 measured levels of dangling bonds at Si and SiC under SiO₂, HSE06 was 0.58 eV off on average (28% of the gap). That failed our check, as it did no better between like cases than predicting no change. On Si its +1/0 levels were on average 0.31 eV too low (28%), and its 0/−1 levels 0.13 eV too high (12%). On SiC those of a C adatom over a second-layer C, which may not be the measured centre, were 2.01 eV too high (62%). Against 46 measured levels of main-group defects in bulk crystals, placed in the middle of such stacks' channels, HSE06 gave a value for 43, and was 0.13 eV off on average (7% of the gap). That missed our marks, but beat predicting no change between like cases. Against 24 measured levels of transition metals placed likewise, HSE06 was 0.18 eV off on average (13% of the gap). That passed our check. Against 9 measured levels in insulators, which are less surely assigned, HSE06 gave a value for 7, and was 0.54 eV off on average (8% of the insulator's calculated gap), mostly too low. That missed our marks, but beat predicting no change between like cases. Against 36 measured valence offsets at insulators, HSE06 was 0.73 eV off on average (36% of their size), mostly too low. That missed our marks, but beat predicting no change between like cases. HSE06's isotropic hyperfine couplings were a median of 22% from 9 measured ones. That missed our marks, but beat predicting no change between like cases."], "members": [{"member": "2 Al in place of 2 Hf beside it", "note": "In HSE06 these two charges are never the lowest together. With the passivant: In HSE06's charge +2 every held start rebonded, so that the defect left the site at which it was made, or spread into the glass. A level to a charge that stayed includes that rearrangement, which needn't be undone when the carrier returns. With the passivant: In r²SCAN charge 0 lies 0.98 eV lower, by its relaxation alone, once the defect has moved to a site nearby, which isn't counted here. With the passivant: In HSE06 these atoms have left their sites in the clean stack, by up to 1.8 Å: in charge +1, Al252 and In31; in charge 0, Al252. The energies and levels of such a charge include that rearrangement. With the passivant: In HSE06's charge +2 the stack's own anions have bonded to each other (O190–O243), which takes two holes. A level that makes such a bond may be the stack's own, and the search reaches it beside only some defects.", "HSE06": 1.79, "r²SCAN": 0.84}, {"member": "2 N in place of 2 O beside it", "note": "In HSE06 these two charges are never the lowest together. With the passivant: In HSE06's charge +6 every held start rebonded, so that the defect left the site at which it was made, or spread into the glass. A level to a charge that stayed includes that rearrangement, which needn't be undone when the carrier returns. With the passivant: In r²SCAN charge +6 lies 0.49 eV lower, by its relaxation alone, once the defect has moved to a site nearby, which isn't counted here. With the passivant: In r²SCAN charge +4 lies 0.48 eV lower, by its relaxation alone, once the defect has moved to a site nearby, which isn't counted here. With the passivant: In HSE06 charge +5 lies 0.85 eV lower, by its relaxation alone, once the defect has moved to a site nearby, which isn't counted here. With the passivant: In HSE06 these atoms have left their sites in the clean stack, by up to 1.9 Å: in charge +5, O212, O225 and O235; in charge +4 and +3, O212. The energies and levels of such a charge include that rearrangement. With the passivant: In charge +6, +5 and +4 the atoms ended in different forms in HSE06 and r²SCAN, so part of their difference is one of structure. With the passivant: In HSE06 the far atoms' potential fits the model of charge +6 and +5 poorly, so its correction is less sure.", "HISS": 2.72, "TASK": 1.46, "r²SCAN": 1.37}, {"member": "Cl", "note": "In HSE06 these two charges are never the lowest together. With the passivant: In HSE06's charge +3 the stack has rebonded well beyond the defect, and an atom over 5 Å away has moved by over 1 Å. Its energy and levels include that rearrangement. With the passivant: In HSE06's charge +3 the stack's own anions have bonded to each other (O197–O250), which takes two holes. A level that makes such a bond may be the stack's own, and the search reaches it beside only some defects.", "HSE06": 0.97, "r²SCAN": 0.24}, {"member": "N", "note": "In HSE06 these two charges are never the lowest together. In HSE06's charge +5 the passivant has left the vacancy's neighbours, and bonds only to O197 and O243. The vacancy has itself moved or spread, so that charge's energies and levels include a rearrangement, which the bare defect's may lack. In HSE06's charge +4 and +3 the passivated vacancy has moved or spread, by the test that the bare one has. Such a charge's energies and levels include that rearrangement. With the passivant: In HSE06 these atoms have left their sites in the clean stack, by up to 3.2 Å: in charge +5, +2 and +1, O197; in charge +4 and +3, N251 and O197. The energies and levels of such a charge include that rearrangement. With the passivant: In charge +2 the atoms ended in different forms in HSE06 and r²SCAN, so part of their difference is one of structure. With the passivant: In HSE06's charge +5, +4, +3 and +2 the stack has rebonded well beyond the defect, and an atom over 5 Å away has moved by over 1 Å. Its energy and levels include that rearrangement. ", "HSE06": 2.0, "r²SCAN": 1.26}, {"member": "NH", "note": "In HSE06 these two charges are never the lowest together. In HSE06's charge +6 the group has come apart, as H252 has left it. In HSE06's charge +5 the group has come apart, as H252 has left it. In HSE06's charge +4 the group has come apart, as H252 has left it. In HSE06's charge +3 the group has come apart, as H252 has left it. In HSE06's charge +1 the group has come apart, as H252 has left it. With the passivant: In HSE06 these atoms have left their sites in the clean stack, by up to 4.1 Å: in charge +6, O95 and O197; in charge +5, O95; in charge +4, +3 and +2, O197. The energies and levels of such a charge include that rearrangement. With the passivant: In charge +6 the atoms ended in different forms in HSE06 and r²SCAN, so part of their difference is one of structure. With the passivant: In HSE06's charge +6, +5, +4 and +3 the stack has rebonded well beyond the defect, and an atom over 5 Å away has moved by over 1 Å. Its energy and levels include that rearrangement. ", "HSE06": 2.37, "HISS": 2.75, "TASK": 1.62}, {"member": "S", "note": "In HSE06 these two charges are never the lowest together. With the passivant: In HSE06 these atoms have left their sites in the clean stack, by up to 2.5 Å: in charge +6 and +4, O204. The energies and levels of such a charge include that rearrangement. With the passivant: In charge +3 and 0 the atoms ended in different forms in HSE06 and r²SCAN, so part of their difference is one of structure. With the passivant: In HSE06's charge +6 and +2 the stack has rebonded well beyond the defect, and an atom over 5 Å away has moved by over 1 Å. Its energy and levels include that rearrangement. "}]}, {"quantity": "the level +2/0 with the passivant, in eV over the valence edge of amorphous In₂O₃", "methods_and_checks": ["Plane-wave PAW DFT, with waves that fade out about a cutoff of 510 eV and end at 561, the one k-point (¼, ¼, ¼) and 0.01 eV of Gaussian smearing. The meta-GGA r²SCAN and the screened hybrid HSE06 each relaxed all the atoms, at a fixed lattice. The learned potential PET-MAD proposed the forms. Each defect is in its lowest held charge, and a group such as OH is whole unless a note says otherwise. A layer's band edges are calculated apart, in the same functional on a k-mesh, and lined up by the potential at its inner atoms. They are the bulk material's, and lack a thin layer's confinement, though a monolayer's are those of the lone sheet. A crystal's have r²SCAN's shift from spin–orbit coupling, which nothing else has, and a glass's lie in the tails of its bands. Against 10 measured activation energies of H₂'s reaction with dangling bonds and of the H's loss, with zero-point terms, HSE06 was 0.35 eV off on average (16% of their size). That missed our marks, but beat predicting no change between like cases. The others' mean misses were: HISS 0.36 eV (17%), r²SCAN 0.39 eV (18%). At the Si and Ge of a channel, its barriers counted from H₂ in the gas were on average 0.33 eV too low (21%), and its energies to free an H atom 0.48 eV too high (18%). Some of the measured barriers count from H₂ dissolved in the oxide, which could move that first error by 0.1 eV (6%) either way. Those are all in Si, SiGe, SiC or SiO₂, and no other material's, passivant's or step's energy was checked. r²SCAN's anharmonic X–H stretches were on average 2.6% from 12 measured ones, some of them on free surfaces. That failed our check, as it did no better between like cases than predicting no change. Against 10 measured levels of dangling bonds at Si and SiC under SiO₂, HSE06 was 0.58 eV off on average (28% of the gap). That failed our check, as it did no better between like cases than predicting no change. On Si its +1/0 levels were on average 0.31 eV too low (28%), and its 0/−1 levels 0.13 eV too high (12%). On SiC those of a C adatom over a second-layer C, which may not be the measured centre, were 2.01 eV too high (62%). Against 46 measured levels of main-group defects in bulk crystals, placed in the middle of such stacks' channels, HSE06 gave a value for 43, and was 0.13 eV off on average (7% of the gap). That missed our marks, but beat predicting no change between like cases. Against 24 measured levels of transition metals placed likewise, HSE06 was 0.18 eV off on average (13% of the gap). That passed our check. Against 9 measured levels in insulators, which are less surely assigned, HSE06 gave a value for 7, and was 0.54 eV off on average (8% of the insulator's calculated gap), mostly too low. That missed our marks, but beat predicting no change between like cases. Against 36 measured valence offsets at insulators, HSE06 was 0.73 eV off on average (36% of their size), mostly too low. That missed our marks, but beat predicting no change between like cases. HSE06's isotropic hyperfine couplings were a median of 22% from 9 measured ones. That missed our marks, but beat predicting no change between like cases."], "members": [{"member": "2 Al in place of 2 Hf beside it", "note": "With the passivant: In HSE06's charge +2 every held start rebonded, so that the defect left the site at which it was made, or spread into the glass. A level to a charge that stayed includes that rearrangement, which needn't be undone when the carrier returns. With the passivant: In r²SCAN charge 0 lies 0.98 eV lower, by its relaxation alone, once the defect has moved to a site nearby, which isn't counted here. With the passivant: In HSE06 these atoms have left their sites in the clean stack, by up to 1.8 Å: in charge +1, Al252 and In31; in charge 0, Al252. The energies and levels of such a charge include that rearrangement. With the passivant: In HSE06's charge +2 the stack's own anions have bonded to each other (O190–O243), which takes two holes. A level that makes such a bond may be the stack's own, and the search reaches it beside only some defects.", "HISS": 2.07, "TASK": 0.66, "r²SCAN": 0.73}, {"member": "2 N in place of 2 O beside it", "note": "With the passivant: In HSE06's charge +6 every held start rebonded, so that the defect left the site at which it was made, or spread into the glass. A level to a charge that stayed includes that rearrangement, which needn't be undone when the carrier returns. With the passivant: In r²SCAN charge +6 lies 0.49 eV lower, by its relaxation alone, once the defect has moved to a site nearby, which isn't counted here. With the passivant: In r²SCAN charge +4 lies 0.48 eV lower, by its relaxation alone, once the defect has moved to a site nearby, which isn't counted here. With the passivant: In HSE06 charge +5 lies 0.85 eV lower, by its relaxation alone, once the defect has moved to a site nearby, which isn't counted here. With the passivant: In HSE06 these atoms have left their sites in the clean stack, by up to 1.9 Å: in charge +5, O212, O225 and O235; in charge +4 and +3, O212. The energies and levels of such a charge include that rearrangement. With the passivant: In charge +6, +5 and +4 the atoms ended in different forms in HSE06 and r²SCAN, so part of their difference is one of structure. With the passivant: In HSE06 the far atoms' potential fits the model of charge +6 and +5 poorly, so its correction is less sure.", "HSE06": 2.25, "HISS": 2.75, "TASK": 1.44, "r²SCAN": 1.4}, {"member": "NH", "note": "In HSE06's charge +6 the group has come apart, as H252 has left it. In HSE06's charge +5 the group has come apart, as H252 has left it. In HSE06's charge +4 the group has come apart, as H252 has left it. In HSE06's charge +3 the group has come apart, as H252 has left it. In HSE06's charge +1 the group has come apart, as H252 has left it. With the passivant: In HSE06 these atoms have left their sites in the clean stack, by up to 4.1 Å: in charge +6, O95 and O197; in charge +5, O95; in charge +4, +3 and +2, O197. The energies and levels of such a charge include that rearrangement. With the passivant: In charge +6 the atoms ended in different forms in HSE06 and r²SCAN, so part of their difference is one of structure. With the passivant: In HSE06's charge +6, +5, +4 and +3 the stack has rebonded well beyond the defect, and an atom over 5 Å away has moved by over 1 Å. Its energy and levels include that rearrangement. ", "HSE06": 1.85, "TASK": 1.09, "r²SCAN": 1.04}, {"member": "S", "note": "With the passivant: In HSE06 these atoms have left their sites in the clean stack, by up to 2.5 Å: in charge +6 and +4, O204. The energies and levels of such a charge include that rearrangement. With the passivant: In charge +3 and 0 the atoms ended in different forms in HSE06 and r²SCAN, so part of their difference is one of structure. With the passivant: In HSE06's charge +6 and +2 the stack has rebonded well beyond the defect, and an atom over 5 Å away has moved by over 1 Å. Its energy and levels include that rearrangement. "}]}, {"quantity": "the level +1/0 with the passivant, in eV over the valence edge of amorphous In₂O₃", "methods_and_checks": ["Plane-wave PAW DFT, with waves that fade out about a cutoff of 510 eV and end at 561, the one k-point (¼, ¼, ¼) and 0.01 eV of Gaussian smearing. The meta-GGA r²SCAN and the screened hybrid HSE06 each relaxed all the atoms, at a fixed lattice. The learned potential PET-MAD proposed the forms. Each defect is in its lowest held charge, and a group such as OH is whole unless a note says otherwise. A layer's band edges are calculated apart, in the same functional on a k-mesh, and lined up by the potential at its inner atoms. They are the bulk material's, and lack a thin layer's confinement, though a monolayer's are those of the lone sheet. A crystal's have r²SCAN's shift from spin–orbit coupling, which nothing else has, and a glass's lie in the tails of its bands. Against 10 measured activation energies of H₂'s reaction with dangling bonds and of the H's loss, with zero-point terms, HSE06 was 0.35 eV off on average (16% of their size). That missed our marks, but beat predicting no change between like cases. The others' mean misses were: HISS 0.36 eV (17%), r²SCAN 0.39 eV (18%). At the Si and Ge of a channel, its barriers counted from H₂ in the gas were on average 0.33 eV too low (21%), and its energies to free an H atom 0.48 eV too high (18%). Some of the measured barriers count from H₂ dissolved in the oxide, which could move that first error by 0.1 eV (6%) either way. Those are all in Si, SiGe, SiC or SiO₂, and no other material's, passivant's or step's energy was checked. r²SCAN's anharmonic X–H stretches were on average 2.6% from 12 measured ones, some of them on free surfaces. That failed our check, as it did no better between like cases than predicting no change. Against 10 measured levels of dangling bonds at Si and SiC under SiO₂, HSE06 was 0.58 eV off on average (28% of the gap). That failed our check, as it did no better between like cases than predicting no change. On Si its +1/0 levels were on average 0.31 eV too low (28%), and its 0/−1 levels 0.13 eV too high (12%). On SiC those of a C adatom over a second-layer C, which may not be the measured centre, were 2.01 eV too high (62%). Against 46 measured levels of main-group defects in bulk crystals, placed in the middle of such stacks' channels, HSE06 gave a value for 43, and was 0.13 eV off on average (7% of the gap). That missed our marks, but beat predicting no change between like cases. Against 24 measured levels of transition metals placed likewise, HSE06 was 0.18 eV off on average (13% of the gap). That passed our check. Against 9 measured levels in insulators, which are less surely assigned, HSE06 gave a value for 7, and was 0.54 eV off on average (8% of the insulator's calculated gap), mostly too low. That missed our marks, but beat predicting no change between like cases. Against 36 measured valence offsets at insulators, HSE06 was 0.73 eV off on average (36% of their size), mostly too low. That missed our marks, but beat predicting no change between like cases. HSE06's isotropic hyperfine couplings were a median of 22% from 9 measured ones. That missed our marks, but beat predicting no change between like cases."], "members": [{"member": "2 Al in place of 2 Hf beside it", "note": "In HSE06 these two charges are never the lowest together. With the passivant: In HSE06's charge +2 every held start rebonded, so that the defect left the site at which it was made, or spread into the glass. A level to a charge that stayed includes that rearrangement, which needn't be undone when the carrier returns. With the passivant: In r²SCAN charge 0 lies 0.98 eV lower, by its relaxation alone, once the defect has moved to a site nearby, which isn't counted here. With the passivant: In HSE06 these atoms have left their sites in the clean stack, by up to 1.8 Å: in charge +1, Al252 and In31; in charge 0, Al252. The energies and levels of such a charge include that rearrangement. With the passivant: In HSE06's charge +2 the stack's own anions have bonded to each other (O190–O243), which takes two holes. A level that makes such a bond may be the stack's own, and the search reaches it beside only some defects.", "HISS": 1.89, "TASK": 0.4, "r²SCAN": 0.63}, {"member": "2 F", "HISS": 1.25, "TASK": 0.11, "r²SCAN": 0.26}, {"member": "2 N in place of 2 O beside it", "note": "In HSE06 these two charges are never the lowest together. With the passivant: In HSE06's charge +6 every held start rebonded, so that the defect left the site at which it was made, or spread into the glass. A level to a charge that stayed includes that rearrangement, which needn't be undone when the carrier returns. With the passivant: In r²SCAN charge +6 lies 0.49 eV lower, by its relaxation alone, once the defect has moved to a site nearby, which isn't counted here. With the passivant: In r²SCAN charge +4 lies 0.48 eV lower, by its relaxation alone, once the defect has moved to a site nearby, which isn't counted here. With the passivant: In HSE06 charge +5 lies 0.85 eV lower, by its relaxation alone, once the defect has moved to a site nearby, which isn't counted here. With the passivant: In HSE06 these atoms have left their sites in the clean stack, by up to 1.9 Å: in charge +5, O212, O225 and O235; in charge +4 and +3, O212. The energies and levels of such a charge include that rearrangement. With the passivant: In charge +6, +5 and +4 the atoms ended in different forms in HSE06 and r²SCAN, so part of their difference is one of structure. With the passivant: In HSE06 the far atoms' potential fits the model of charge +6 and +5 poorly, so its correction is less sure.", "HSE06": 2.18, "HISS": 2.78}, {"member": "N", "note": "In HSE06 these two charges are never the lowest together. In HSE06's charge +5 the passivant has left the vacancy's neighbours, and bonds only to O197 and O243. The vacancy has itself moved or spread, so that charge's energies and levels include a rearrangement, which the bare defect's may lack. In HSE06's charge +4 and +3 the passivated vacancy has moved or spread, by the test that the bare one has. Such a charge's energies and levels include that rearrangement. With the passivant: In HSE06 these atoms have left their sites in the clean stack, by up to 3.2 Å: in charge +5, +2 and +1, O197; in charge +4 and +3, N251 and O197. The energies and levels of such a charge include that rearrangement. With the passivant: In charge +2 the atoms ended in different forms in HSE06 and r²SCAN, so part of their difference is one of structure. With the passivant: In HSE06's charge +5, +4, +3 and +2 the stack has rebonded well beyond the defect, and an atom over 5 Å away has moved by over 1 Å. Its energy and levels include that rearrangement. ", "HSE06": 2.81, "HISS": 3.17, "TASK": 1.95, "r²SCAN": 1.89}, {"member": "NH", "note": "In HSE06 these two charges are never the lowest together. In HSE06's charge +6 the group has come apart, as H252 has left it. In HSE06's charge +5 the group has come apart, as H252 has left it. In HSE06's charge +4 the group has come apart, as H252 has left it. In HSE06's charge +3 the group has come apart, as H252 has left it. In HSE06's charge +1 the group has come apart, as H252 has left it. With the passivant: In HSE06 these atoms have left their sites in the clean stack, by up to 4.1 Å: in charge +6, O95 and O197; in charge +5, O95; in charge +4, +3 and +2, O197. The energies and levels of such a charge include that rearrangement. With the passivant: In charge +6 the atoms ended in different forms in HSE06 and r²SCAN, so part of their difference is one of structure. With the passivant: In HSE06's charge +6, +5, +4 and +3 the stack has rebonded well beyond the defect, and an atom over 5 Å away has moved by over 1 Å. Its energy and levels include that rearrangement. ", "HSE06": 1.32, "HISS": 1.88, "TASK": 0.55, "r²SCAN": 0.6}, {"member": "S", "note": "In HSE06 these two charges are never the lowest together. With the passivant: In HSE06 these atoms have left their sites in the clean stack, by up to 2.5 Å: in charge +6 and +4, O204. The energies and levels of such a charge include that rearrangement. With the passivant: In charge +3 and 0 the atoms ended in different forms in HSE06 and r²SCAN, so part of their difference is one of structure. With the passivant: In HSE06's charge +6 and +2 the stack has rebonded well beyond the defect, and an atom over 5 Å away has moved by over 1 Å. Its energy and levels include that rearrangement. ", "HSE06": 1.75, "HISS": 2.06, "TASK": 1.36, "r²SCAN": 1.09}]}, {"quantity": "the binding energy against the free atoms or radicals, in eV, with the Fermi level at mid-gap in amorphous In₂O₃"}, {"quantity": "the level +6/+5 with the passivant, in eV over the valence edge of amorphous In₂O₃", "methods_and_checks": ["Plane-wave PAW DFT, with waves that fade out about a cutoff of 510 eV and end at 561, the one k-point (¼, ¼, ¼) and 0.01 eV of Gaussian smearing. The meta-GGA r²SCAN and the screened hybrid HSE06 each relaxed all the atoms, at a fixed lattice. The learned potential PET-MAD proposed the forms. Each defect is in its lowest held charge, and a group such as OH is whole unless a note says otherwise. A layer's band edges are calculated apart, in the same functional on a k-mesh, and lined up by the potential at its inner atoms. They are the bulk material's, and lack a thin layer's confinement, though a monolayer's are those of the lone sheet. A crystal's have r²SCAN's shift from spin–orbit coupling, which nothing else has, and a glass's lie in the tails of its bands. Against 10 measured activation energies of H₂'s reaction with dangling bonds and of the H's loss, with zero-point terms, HSE06 was 0.35 eV off on average (16% of their size). That missed our marks, but beat predicting no change between like cases. The others' mean misses were: HISS 0.36 eV (17%), r²SCAN 0.39 eV (18%). At the Si and Ge of a channel, its barriers counted from H₂ in the gas were on average 0.33 eV too low (21%), and its energies to free an H atom 0.48 eV too high (18%). Some of the measured barriers count from H₂ dissolved in the oxide, which could move that first error by 0.1 eV (6%) either way. Those are all in Si, SiGe, SiC or SiO₂, and no other material's, passivant's or step's energy was checked. r²SCAN's anharmonic X–H stretches were on average 2.6% from 12 measured ones, some of them on free surfaces. That failed our check, as it did no better between like cases than predicting no change. Against 10 measured levels of dangling bonds at Si and SiC under SiO₂, HSE06 was 0.58 eV off on average (28% of the gap). That failed our check, as it did no better between like cases than predicting no change. On Si its +1/0 levels were on average 0.31 eV too low (28%), and its 0/−1 levels 0.13 eV too high (12%). On SiC those of a C adatom over a second-layer C, which may not be the measured centre, were 2.01 eV too high (62%). Against 46 measured levels of main-group defects in bulk crystals, placed in the middle of such stacks' channels, HSE06 gave a value for 43, and was 0.13 eV off on average (7% of the gap). That missed our marks, but beat predicting no change between like cases. Against 24 measured levels of transition metals placed likewise, HSE06 was 0.18 eV off on average (13% of the gap). That passed our check. Against 9 measured levels in insulators, which are less surely assigned, HSE06 gave a value for 7, and was 0.54 eV off on average (8% of the insulator's calculated gap), mostly too low. That missed our marks, but beat predicting no change between like cases. Against 36 measured valence offsets at insulators, HSE06 was 0.73 eV off on average (36% of their size), mostly too low. That missed our marks, but beat predicting no change between like cases. HSE06's isotropic hyperfine couplings were a median of 22% from 9 measured ones. That missed our marks, but beat predicting no change between like cases."], "members": [{"member": "2 N in place of 2 O beside it", "note": "In HSE06 these two charges are never the lowest together. With the passivant: In HSE06's charge +6 every held start rebonded, so that the defect left the site at which it was made, or spread into the glass. A level to a charge that stayed includes that rearrangement, which needn't be undone when the carrier returns. With the passivant: In r²SCAN charge +6 lies 0.49 eV lower, by its relaxation alone, once the defect has moved to a site nearby, which isn't counted here. With the passivant: In r²SCAN charge +4 lies 0.48 eV lower, by its relaxation alone, once the defect has moved to a site nearby, which isn't counted here. With the passivant: In HSE06 charge +5 lies 0.85 eV lower, by its relaxation alone, once the defect has moved to a site nearby, which isn't counted here. With the passivant: In HSE06 these atoms have left their sites in the clean stack, by up to 1.9 Å: in charge +5, O212, O225 and O235; in charge +4 and +3, O212. The energies and levels of such a charge include that rearrangement. With the passivant: In charge +6, +5 and +4 the atoms ended in different forms in HSE06 and r²SCAN, so part of their difference is one of structure. With the passivant: In HSE06 the far atoms' potential fits the model of charge +6 and +5 poorly, so its correction is less sure.", "HSE06": 2.25, "HISS": 2.72, "TASK": 1.55, "r²SCAN": 0.92}, {"member": "NH", "note": "In HSE06's charge +6 the group has come apart, as H252 has left it. In HSE06's charge +5 the group has come apart, as H252 has left it. In HSE06's charge +4 the group has come apart, as H252 has left it. In HSE06's charge +3 the group has come apart, as H252 has left it. In HSE06's charge +1 the group has come apart, as H252 has left it. With the passivant: In HSE06 these atoms have left their sites in the clean stack, by up to 4.1 Å: in charge +6, O95 and O197; in charge +5, O95; in charge +4, +3 and +2, O197. The energies and levels of such a charge include that rearrangement. With the passivant: In charge +6 the atoms ended in different forms in HSE06 and r²SCAN, so part of their difference is one of structure. With the passivant: In HSE06's charge +6, +5, +4 and +3 the stack has rebonded well beyond the defect, and an atom over 5 Å away has moved by over 1 Å. Its energy and levels include that rearrangement. "}]}, {"quantity": "the level +5/+4 with the passivant, in eV over the valence edge of amorphous In₂O₃", "methods_and_checks": ["Plane-wave PAW DFT, with waves that fade out about a cutoff of 510 eV and end at 561, the one k-point (¼, ¼, ¼) and 0.01 eV of Gaussian smearing. The meta-GGA r²SCAN and the screened hybrid HSE06 each relaxed all the atoms, at a fixed lattice. The learned potential PET-MAD proposed the forms. Each defect is in its lowest held charge, and a group such as OH is whole unless a note says otherwise. A layer's band edges are calculated apart, in the same functional on a k-mesh, and lined up by the potential at its inner atoms. They are the bulk material's, and lack a thin layer's confinement, though a monolayer's are those of the lone sheet. A crystal's have r²SCAN's shift from spin–orbit coupling, which nothing else has, and a glass's lie in the tails of its bands. Against 10 measured activation energies of H₂'s reaction with dangling bonds and of the H's loss, with zero-point terms, HSE06 was 0.35 eV off on average (16% of their size). That missed our marks, but beat predicting no change between like cases. The others' mean misses were: HISS 0.36 eV (17%), r²SCAN 0.39 eV (18%). At the Si and Ge of a channel, its barriers counted from H₂ in the gas were on average 0.33 eV too low (21%), and its energies to free an H atom 0.48 eV too high (18%). Some of the measured barriers count from H₂ dissolved in the oxide, which could move that first error by 0.1 eV (6%) either way. Those are all in Si, SiGe, SiC or SiO₂, and no other material's, passivant's or step's energy was checked. r²SCAN's anharmonic X–H stretches were on average 2.6% from 12 measured ones, some of them on free surfaces. That failed our check, as it did no better between like cases than predicting no change. Against 10 measured levels of dangling bonds at Si and SiC under SiO₂, HSE06 was 0.58 eV off on average (28% of the gap). That failed our check, as it did no better between like cases than predicting no change. On Si its +1/0 levels were on average 0.31 eV too low (28%), and its 0/−1 levels 0.13 eV too high (12%). On SiC those of a C adatom over a second-layer C, which may not be the measured centre, were 2.01 eV too high (62%). Against 46 measured levels of main-group defects in bulk crystals, placed in the middle of such stacks' channels, HSE06 gave a value for 43, and was 0.13 eV off on average (7% of the gap). That missed our marks, but beat predicting no change between like cases. Against 24 measured levels of transition metals placed likewise, HSE06 was 0.18 eV off on average (13% of the gap). That passed our check. Against 9 measured levels in insulators, which are less surely assigned, HSE06 gave a value for 7, and was 0.54 eV off on average (8% of the insulator's calculated gap), mostly too low. That missed our marks, but beat predicting no change between like cases. Against 36 measured valence offsets at insulators, HSE06 was 0.73 eV off on average (36% of their size), mostly too low. That missed our marks, but beat predicting no change between like cases. HSE06's isotropic hyperfine couplings were a median of 22% from 9 measured ones. That missed our marks, but beat predicting no change between like cases."], "members": [{"member": "2 N in place of 2 O beside it", "note": "In HSE06 these two charges are never the lowest together. With the passivant: In HSE06's charge +6 every held start rebonded, so that the defect left the site at which it was made, or spread into the glass. A level to a charge that stayed includes that rearrangement, which needn't be undone when the carrier returns. With the passivant: In r²SCAN charge +6 lies 0.49 eV lower, by its relaxation alone, once the defect has moved to a site nearby, which isn't counted here. With the passivant: In r²SCAN charge +4 lies 0.48 eV lower, by its relaxation alone, once the defect has moved to a site nearby, which isn't counted here. With the passivant: In HSE06 charge +5 lies 0.85 eV lower, by its relaxation alone, once the defect has moved to a site nearby, which isn't counted here. With the passivant: In HSE06 these atoms have left their sites in the clean stack, by up to 1.9 Å: in charge +5, O212, O225 and O235; in charge +4 and +3, O212. The energies and levels of such a charge include that rearrangement. With the passivant: In charge +6, +5 and +4 the atoms ended in different forms in HSE06 and r²SCAN, so part of their difference is one of structure. With the passivant: In HSE06 the far atoms' potential fits the model of charge +6 and +5 poorly, so its correction is less sure.", "HSE06": 2.05, "HISS": 2.47, "TASK": 0.92, "r²SCAN": 1.0}, {"member": "N", "note": "In HSE06's charge +5 the passivant has left the vacancy's neighbours, and bonds only to O197 and O243. The vacancy has itself moved or spread, so that charge's energies and levels include a rearrangement, which the bare defect's may lack. In HSE06's charge +4 and +3 the passivated vacancy has moved or spread, by the test that the bare one has. Such a charge's energies and levels include that rearrangement. With the passivant: In HSE06 these atoms have left their sites in the clean stack, by up to 3.2 Å: in charge +5, +2 and +1, O197; in charge +4 and +3, N251 and O197. The energies and levels of such a charge include that rearrangement. With the passivant: In charge +2 the atoms ended in different forms in HSE06 and r²SCAN, so part of their difference is one of structure. With the passivant: In HSE06's charge +5, +4, +3 and +2 the stack has rebonded well beyond the defect, and an atom over 5 Å away has moved by over 1 Å. Its energy and levels include that rearrangement. "}, {"member": "NH", "note": "In HSE06's charge +6 the group has come apart, as H252 has left it. In HSE06's charge +5 the group has come apart, as H252 has left it. In HSE06's charge +4 the group has come apart, as H252 has left it. In HSE06's charge +3 the group has come apart, as H252 has left it. In HSE06's charge +1 the group has come apart, as H252 has left it. With the passivant: In HSE06 these atoms have left their sites in the clean stack, by up to 4.1 Å: in charge +6, O95 and O197; in charge +5, O95; in charge +4, +3 and +2, O197. The energies and levels of such a charge include that rearrangement. With the passivant: In charge +6 the atoms ended in different forms in HSE06 and r²SCAN, so part of their difference is one of structure. With the passivant: In HSE06's charge +6, +5, +4 and +3 the stack has rebonded well beyond the defect, and an atom over 5 Å away has moved by over 1 Å. Its energy and levels include that rearrangement. ", "r²SCAN": 0.0}]}, {"quantity": "the level +4/+3 with the passivant, in eV over the valence edge of amorphous In₂O₃", "methods_and_checks": ["Plane-wave PAW DFT, with waves that fade out about a cutoff of 510 eV and end at 561, the one k-point (¼, ¼, ¼) and 0.01 eV of Gaussian smearing. The meta-GGA r²SCAN and the screened hybrid HSE06 each relaxed all the atoms, at a fixed lattice. The learned potential PET-MAD proposed the forms. Each defect is in its lowest held charge, and a group such as OH is whole unless a note says otherwise. A layer's band edges are calculated apart, in the same functional on a k-mesh, and lined up by the potential at its inner atoms. They are the bulk material's, and lack a thin layer's confinement, though a monolayer's are those of the lone sheet. A crystal's have r²SCAN's shift from spin–orbit coupling, which nothing else has, and a glass's lie in the tails of its bands. Against 10 measured activation energies of H₂'s reaction with dangling bonds and of the H's loss, with zero-point terms, HSE06 was 0.35 eV off on average (16% of their size). That missed our marks, but beat predicting no change between like cases. The others' mean misses were: HISS 0.36 eV (17%), r²SCAN 0.39 eV (18%). At the Si and Ge of a channel, its barriers counted from H₂ in the gas were on average 0.33 eV too low (21%), and its energies to free an H atom 0.48 eV too high (18%). Some of the measured barriers count from H₂ dissolved in the oxide, which could move that first error by 0.1 eV (6%) either way. Those are all in Si, SiGe, SiC or SiO₂, and no other material's, passivant's or step's energy was checked. r²SCAN's anharmonic X–H stretches were on average 2.6% from 12 measured ones, some of them on free surfaces. That failed our check, as it did no better between like cases than predicting no change. Against 10 measured levels of dangling bonds at Si and SiC under SiO₂, HSE06 was 0.58 eV off on average (28% of the gap). That failed our check, as it did no better between like cases than predicting no change. On Si its +1/0 levels were on average 0.31 eV too low (28%), and its 0/−1 levels 0.13 eV too high (12%). On SiC those of a C adatom over a second-layer C, which may not be the measured centre, were 2.01 eV too high (62%). Against 46 measured levels of main-group defects in bulk crystals, placed in the middle of such stacks' channels, HSE06 gave a value for 43, and was 0.13 eV off on average (7% of the gap). That missed our marks, but beat predicting no change between like cases. Against 24 measured levels of transition metals placed likewise, HSE06 was 0.18 eV off on average (13% of the gap). That passed our check. Against 9 measured levels in insulators, which are less surely assigned, HSE06 gave a value for 7, and was 0.54 eV off on average (8% of the insulator's calculated gap), mostly too low. That missed our marks, but beat predicting no change between like cases. Against 36 measured valence offsets at insulators, HSE06 was 0.73 eV off on average (36% of their size), mostly too low. That missed our marks, but beat predicting no change between like cases. HSE06's isotropic hyperfine couplings were a median of 22% from 9 measured ones. That missed our marks, but beat predicting no change between like cases."], "members": [{"member": "2 N in place of 2 O beside it", "note": "In HSE06 these two charges are never the lowest together. With the passivant: In HSE06's charge +6 every held start rebonded, so that the defect left the site at which it was made, or spread into the glass. A level to a charge that stayed includes that rearrangement, which needn't be undone when the carrier returns. With the passivant: In r²SCAN charge +6 lies 0.49 eV lower, by its relaxation alone, once the defect has moved to a site nearby, which isn't counted here. With the passivant: In r²SCAN charge +4 lies 0.48 eV lower, by its relaxation alone, once the defect has moved to a site nearby, which isn't counted here. With the passivant: In HSE06 charge +5 lies 0.85 eV lower, by its relaxation alone, once the defect has moved to a site nearby, which isn't counted here. With the passivant: In HSE06 these atoms have left their sites in the clean stack, by up to 1.9 Å: in charge +5, O212, O225 and O235; in charge +4 and +3, O212. The energies and levels of such a charge include that rearrangement. With the passivant: In charge +6, +5 and +4 the atoms ended in different forms in HSE06 and r²SCAN, so part of their difference is one of structure. With the passivant: In HSE06 the far atoms' potential fits the model of charge +6 and +5 poorly, so its correction is less sure.", "HSE06": 0.98, "HISS": 1.62, "TASK": 0.0}, {"member": "N", "note": "In HSE06 these two charges are never the lowest together. In HSE06's charge +5 the passivant has left the vacancy's neighbours, and bonds only to O197 and O243. The vacancy has itself moved or spread, so that charge's energies and levels include a rearrangement, which the bare defect's may lack. In HSE06's charge +4 and +3 the passivated vacancy has moved or spread, by the test that the bare one has. Such a charge's energies and levels include that rearrangement. With the passivant: In HSE06 these atoms have left their sites in the clean stack, by up to 3.2 Å: in charge +5, +2 and +1, O197; in charge +4 and +3, N251 and O197. The energies and levels of such a charge include that rearrangement. With the passivant: In charge +2 the atoms ended in different forms in HSE06 and r²SCAN, so part of their difference is one of structure. With the passivant: In HSE06's charge +5, +4, +3 and +2 the stack has rebonded well beyond the defect, and an atom over 5 Å away has moved by over 1 Å. Its energy and levels include that rearrangement. ", "HSE06": 2.28, "HISS": 2.82, "TASK": 1.56, "r²SCAN": 1.41}, {"member": "NH", "note": "In HSE06's charge +6 the group has come apart, as H252 has left it. In HSE06's charge +5 the group has come apart, as H252 has left it. In HSE06's charge +4 the group has come apart, as H252 has left it. In HSE06's charge +3 the group has come apart, as H252 has left it. In HSE06's charge +1 the group has come apart, as H252 has left it. With the passivant: In HSE06 these atoms have left their sites in the clean stack, by up to 4.1 Å: in charge +6, O95 and O197; in charge +5, O95; in charge +4, +3 and +2, O197. The energies and levels of such a charge include that rearrangement. With the passivant: In charge +6 the atoms ended in different forms in HSE06 and r²SCAN, so part of their difference is one of structure. With the passivant: In HSE06's charge +6, +5, +4 and +3 the stack has rebonded well beyond the defect, and an atom over 5 Å away has moved by over 1 Å. Its energy and levels include that rearrangement. ", "HSE06": 1.71, "HISS": 2.37, "TASK": 0.92, "r²SCAN": 0.77}, {"member": "S", "note": "In HSE06 these two charges are never the lowest together. With the passivant: In HSE06 these atoms have left their sites in the clean stack, by up to 2.5 Å: in charge +6 and +4, O204. The energies and levels of such a charge include that rearrangement. With the passivant: In charge +3 and 0 the atoms ended in different forms in HSE06 and r²SCAN, so part of their difference is one of structure. With the passivant: In HSE06's charge +6 and +2 the stack has rebonded well beyond the defect, and an atom over 5 Å away has moved by over 1 Å. Its energy and levels include that rearrangement. ", "HSE06": 2.77, "HISS": 3.39, "r²SCAN": 1.67}]}, {"quantity": "the level +3/+2 with the passivant, in eV over the valence edge of amorphous In₂O₃", "methods_and_checks": ["Plane-wave PAW DFT, with waves that fade out about a cutoff of 510 eV and end at 561, the one k-point (¼, ¼, ¼) and 0.01 eV of Gaussian smearing. The meta-GGA r²SCAN and the screened hybrid HSE06 each relaxed all the atoms, at a fixed lattice. The learned potential PET-MAD proposed the forms. Each defect is in its lowest held charge, and a group such as OH is whole unless a note says otherwise. A layer's band edges are calculated apart, in the same functional on a k-mesh, and lined up by the potential at its inner atoms. They are the bulk material's, and lack a thin layer's confinement, though a monolayer's are those of the lone sheet. A crystal's have r²SCAN's shift from spin–orbit coupling, which nothing else has, and a glass's lie in the tails of its bands. Against 10 measured activation energies of H₂'s reaction with dangling bonds and of the H's loss, with zero-point terms, HSE06 was 0.35 eV off on average (16% of their size). That missed our marks, but beat predicting no change between like cases. The others' mean misses were: HISS 0.36 eV (17%), r²SCAN 0.39 eV (18%). At the Si and Ge of a channel, its barriers counted from H₂ in the gas were on average 0.33 eV too low (21%), and its energies to free an H atom 0.48 eV too high (18%). Some of the measured barriers count from H₂ dissolved in the oxide, which could move that first error by 0.1 eV (6%) either way. Those are all in Si, SiGe, SiC or SiO₂, and no other material's, passivant's or step's energy was checked. r²SCAN's anharmonic X–H stretches were on average 2.6% from 12 measured ones, some of them on free surfaces. That failed our check, as it did no better between like cases than predicting no change. Against 10 measured levels of dangling bonds at Si and SiC under SiO₂, HSE06 was 0.58 eV off on average (28% of the gap). That failed our check, as it did no better between like cases than predicting no change. On Si its +1/0 levels were on average 0.31 eV too low (28%), and its 0/−1 levels 0.13 eV too high (12%). On SiC those of a C adatom over a second-layer C, which may not be the measured centre, were 2.01 eV too high (62%). Against 46 measured levels of main-group defects in bulk crystals, placed in the middle of such stacks' channels, HSE06 gave a value for 43, and was 0.13 eV off on average (7% of the gap). That missed our marks, but beat predicting no change between like cases. Against 24 measured levels of transition metals placed likewise, HSE06 was 0.18 eV off on average (13% of the gap). That passed our check. Against 9 measured levels in insulators, which are less surely assigned, HSE06 gave a value for 7, and was 0.54 eV off on average (8% of the insulator's calculated gap), mostly too low. That missed our marks, but beat predicting no change between like cases. Against 36 measured valence offsets at insulators, HSE06 was 0.73 eV off on average (36% of their size), mostly too low. That missed our marks, but beat predicting no change between like cases. HSE06's isotropic hyperfine couplings were a median of 22% from 9 measured ones. That missed our marks, but beat predicting no change between like cases."], "members": [{"member": "2 N in place of 2 O beside it", "note": "With the passivant: In HSE06's charge +6 every held start rebonded, so that the defect left the site at which it was made, or spread into the glass. A level to a charge that stayed includes that rearrangement, which needn't be undone when the carrier returns. With the passivant: In r²SCAN charge +6 lies 0.49 eV lower, by its relaxation alone, once the defect has moved to a site nearby, which isn't counted here. With the passivant: In r²SCAN charge +4 lies 0.48 eV lower, by its relaxation alone, once the defect has moved to a site nearby, which isn't counted here. With the passivant: In HSE06 charge +5 lies 0.85 eV lower, by its relaxation alone, once the defect has moved to a site nearby, which isn't counted here. With the passivant: In HSE06 these atoms have left their sites in the clean stack, by up to 1.9 Å: in charge +5, O212, O225 and O235; in charge +4 and +3, O212. The energies and levels of such a charge include that rearrangement. With the passivant: In charge +6, +5 and +4 the atoms ended in different forms in HSE06 and r²SCAN, so part of their difference is one of structure. With the passivant: In HSE06 the far atoms' potential fits the model of charge +6 and +5 poorly, so its correction is less sure.", "HSE06": 1.76, "HISS": 2.39}, {"member": "Cl", "note": "In HSE06 these two charges are never the lowest together. With the passivant: In HSE06's charge +3 the stack has rebonded well beyond the defect, and an atom over 5 Å away has moved by over 1 Å. Its energy and levels include that rearrangement. With the passivant: In HSE06's charge +3 the stack's own anions have bonded to each other (O197–O250), which takes two holes. A level that makes such a bond may be the stack's own, and the search reaches it beside only some defects.", "TASK": 1.0}, {"member": "N", "note": "In HSE06 these two charges are never the lowest together. In HSE06's charge +5 the passivant has left the vacancy's neighbours, and bonds only to O197 and O243. The vacancy has itself moved or spread, so that charge's energies and levels include a rearrangement, which the bare defect's may lack. In HSE06's charge +4 and +3 the passivated vacancy has moved or spread, by the test that the bare one has. Such a charge's energies and levels include that rearrangement. With the passivant: In HSE06 these atoms have left their sites in the clean stack, by up to 3.2 Å: in charge +5, +2 and +1, O197; in charge +4 and +3, N251 and O197. The energies and levels of such a charge include that rearrangement. With the passivant: In charge +2 the atoms ended in different forms in HSE06 and r²SCAN, so part of their difference is one of structure. With the passivant: In HSE06's charge +5, +4, +3 and +2 the stack has rebonded well beyond the defect, and an atom over 5 Å away has moved by over 1 Å. Its energy and levels include that rearrangement. ", "HSE06": 1.75, "HISS": 2.15, "TASK": 1.04, "r²SCAN": 0.85}, {"member": "NH", "note": "In HSE06's charge +6 the group has come apart, as H252 has left it. In HSE06's charge +5 the group has come apart, as H252 has left it. In HSE06's charge +4 the group has come apart, as H252 has left it. In HSE06's charge +3 the group has come apart, as H252 has left it. In HSE06's charge +1 the group has come apart, as H252 has left it. With the passivant: In HSE06 these atoms have left their sites in the clean stack, by up to 4.1 Å: in charge +6, O95 and O197; in charge +5, O95; in charge +4, +3 and +2, O197. The energies and levels of such a charge include that rearrangement. With the passivant: In charge +6 the atoms ended in different forms in HSE06 and r²SCAN, so part of their difference is one of structure. With the passivant: In HSE06's charge +6, +5, +4 and +3 the stack has rebonded well beyond the defect, and an atom over 5 Å away has moved by over 1 Å. Its energy and levels include that rearrangement. ", "HSE06": 1.77, "HISS": 2.31, "TASK": 1.3, "r²SCAN": 1.02}, {"member": "S", "note": "In HSE06 these two charges are never the lowest together. With the passivant: In HSE06 these atoms have left their sites in the clean stack, by up to 2.5 Å: in charge +6 and +4, O204. The energies and levels of such a charge include that rearrangement. With the passivant: In charge +3 and 0 the atoms ended in different forms in HSE06 and r²SCAN, so part of their difference is one of structure. With the passivant: In HSE06's charge +6 and +2 the stack has rebonded well beyond the defect, and an atom over 5 Å away has moved by over 1 Å. Its energy and levels include that rearrangement. ", "TASK": -0.2}]}, {"quantity": "the level +3/+1 with the passivant, in eV over the valence edge of amorphous In₂O₃", "methods_and_checks": ["Plane-wave PAW DFT, with waves that fade out about a cutoff of 510 eV and end at 561, the one k-point (¼, ¼, ¼) and 0.01 eV of Gaussian smearing. The meta-GGA r²SCAN and the screened hybrid HSE06 each relaxed all the atoms, at a fixed lattice. The learned potential PET-MAD proposed the forms. Each defect is in its lowest held charge, and a group such as OH is whole unless a note says otherwise. A layer's band edges are calculated apart, in the same functional on a k-mesh, and lined up by the potential at its inner atoms. They are the bulk material's, and lack a thin layer's confinement, though a monolayer's are those of the lone sheet. A crystal's have r²SCAN's shift from spin–orbit coupling, which nothing else has, and a glass's lie in the tails of its bands. Against 10 measured activation energies of H₂'s reaction with dangling bonds and of the H's loss, with zero-point terms, HSE06 was 0.35 eV off on average (16% of their size). That missed our marks, but beat predicting no change between like cases. The others' mean misses were: HISS 0.36 eV (17%), r²SCAN 0.39 eV (18%). At the Si and Ge of a channel, its barriers counted from H₂ in the gas were on average 0.33 eV too low (21%), and its energies to free an H atom 0.48 eV too high (18%). Some of the measured barriers count from H₂ dissolved in the oxide, which could move that first error by 0.1 eV (6%) either way. Those are all in Si, SiGe, SiC or SiO₂, and no other material's, passivant's or step's energy was checked. r²SCAN's anharmonic X–H stretches were on average 2.6% from 12 measured ones, some of them on free surfaces. That failed our check, as it did no better between like cases than predicting no change. Against 10 measured levels of dangling bonds at Si and SiC under SiO₂, HSE06 was 0.58 eV off on average (28% of the gap). That failed our check, as it did no better between like cases than predicting no change. On Si its +1/0 levels were on average 0.31 eV too low (28%), and its 0/−1 levels 0.13 eV too high (12%). On SiC those of a C adatom over a second-layer C, which may not be the measured centre, were 2.01 eV too high (62%). Against 46 measured levels of main-group defects in bulk crystals, placed in the middle of such stacks' channels, HSE06 gave a value for 43, and was 0.13 eV off on average (7% of the gap). That missed our marks, but beat predicting no change between like cases. Against 24 measured levels of transition metals placed likewise, HSE06 was 0.18 eV off on average (13% of the gap). That passed our check. Against 9 measured levels in insulators, which are less surely assigned, HSE06 gave a value for 7, and was 0.54 eV off on average (8% of the insulator's calculated gap), mostly too low. That missed our marks, but beat predicting no change between like cases. Against 36 measured valence offsets at insulators, HSE06 was 0.73 eV off on average (36% of their size), mostly too low. That missed our marks, but beat predicting no change between like cases. HSE06's isotropic hyperfine couplings were a median of 22% from 9 measured ones. That missed our marks, but beat predicting no change between like cases."], "members": [{"member": "Cl", "note": "With the passivant: In HSE06's charge +3 the stack has rebonded well beyond the defect, and an atom over 5 Å away has moved by over 1 Å. Its energy and levels include that rearrangement. With the passivant: In HSE06's charge +3 the stack's own anions have bonded to each other (O197–O250), which takes two holes. A level that makes such a bond may be the stack's own, and the search reaches it beside only some defects.", "HISS": 1.93, "TASK": 0.56, "r²SCAN": 0.6}, {"member": "H", "note": "In HSE06's charge +3 the passivant has left the vacancy's neighbours, and bonds only to O204. That charge's energies and levels are those of the open vacancy with the passivant beside it. This site's other passivants may count from the higher form, so their energies needn't compare with these. Bare: In HSE06's charge +2 the stack has rebonded well beyond the defect, and an atom over 5 Å away has moved by over 1 Å. Its energy and levels include that rearrangement.", "HISS": 3.6, "TASK": 2.27, "r²SCAN": 2.18}]}, {"quantity": "the level +6/+4 with the passivant, in eV over the valence edge of amorphous In₂O₃", "methods_and_checks": ["Plane-wave PAW DFT, with waves that fade out about a cutoff of 510 eV and end at 561, the one k-point (¼, ¼, ¼) and 0.01 eV of Gaussian smearing. The meta-GGA r²SCAN and the screened hybrid HSE06 each relaxed all the atoms, at a fixed lattice. The learned potential PET-MAD proposed the forms. Each defect is in its lowest held charge, and a group such as OH is whole unless a note says otherwise. A layer's band edges are calculated apart, in the same functional on a k-mesh, and lined up by the potential at its inner atoms. They are the bulk material's, and lack a thin layer's confinement, though a monolayer's are those of the lone sheet. A crystal's have r²SCAN's shift from spin–orbit coupling, which nothing else has, and a glass's lie in the tails of its bands. Against 10 measured activation energies of H₂'s reaction with dangling bonds and of the H's loss, with zero-point terms, HSE06 was 0.35 eV off on average (16% of their size). That missed our marks, but beat predicting no change between like cases. The others' mean misses were: HISS 0.36 eV (17%), r²SCAN 0.39 eV (18%). At the Si and Ge of a channel, its barriers counted from H₂ in the gas were on average 0.33 eV too low (21%), and its energies to free an H atom 0.48 eV too high (18%). Some of the measured barriers count from H₂ dissolved in the oxide, which could move that first error by 0.1 eV (6%) either way. Those are all in Si, SiGe, SiC or SiO₂, and no other material's, passivant's or step's energy was checked. r²SCAN's anharmonic X–H stretches were on average 2.6% from 12 measured ones, some of them on free surfaces. That failed our check, as it did no better between like cases than predicting no change. Against 10 measured levels of dangling bonds at Si and SiC under SiO₂, HSE06 was 0.58 eV off on average (28% of the gap). That failed our check, as it did no better between like cases than predicting no change. On Si its +1/0 levels were on average 0.31 eV too low (28%), and its 0/−1 levels 0.13 eV too high (12%). On SiC those of a C adatom over a second-layer C, which may not be the measured centre, were 2.01 eV too high (62%). Against 46 measured levels of main-group defects in bulk crystals, placed in the middle of such stacks' channels, HSE06 gave a value for 43, and was 0.13 eV off on average (7% of the gap). That missed our marks, but beat predicting no change between like cases. Against 24 measured levels of transition metals placed likewise, HSE06 was 0.18 eV off on average (13% of the gap). That passed our check. Against 9 measured levels in insulators, which are less surely assigned, HSE06 gave a value for 7, and was 0.54 eV off on average (8% of the insulator's calculated gap), mostly too low. That missed our marks, but beat predicting no change between like cases. Against 36 measured valence offsets at insulators, HSE06 was 0.73 eV off on average (36% of their size), mostly too low. That missed our marks, but beat predicting no change between like cases. HSE06's isotropic hyperfine couplings were a median of 22% from 9 measured ones. That missed our marks, but beat predicting no change between like cases."], "members": [{"member": "NH", "note": "In HSE06's charge +6 the group has come apart, as H252 has left it. In HSE06's charge +5 the group has come apart, as H252 has left it. In HSE06's charge +4 the group has come apart, as H252 has left it. In HSE06's charge +3 the group has come apart, as H252 has left it. In HSE06's charge +1 the group has come apart, as H252 has left it. With the passivant: In HSE06 these atoms have left their sites in the clean stack, by up to 4.1 Å: in charge +6, O95 and O197; in charge +5, O95; in charge +4, +3 and +2, O197. The energies and levels of such a charge include that rearrangement. With the passivant: In charge +6 the atoms ended in different forms in HSE06 and r²SCAN, so part of their difference is one of structure. With the passivant: In HSE06's charge +6, +5, +4 and +3 the stack has rebonded well beyond the defect, and an atom over 5 Å away has moved by over 1 Å. Its energy and levels include that rearrangement. ", "HSE06": 0.9, "TASK": 0.01}, {"member": "S", "note": "In HSE06 these two charges are never the lowest together. With the passivant: In HSE06 these atoms have left their sites in the clean stack, by up to 2.5 Å: in charge +6 and +4, O204. The energies and levels of such a charge include that rearrangement. With the passivant: In charge +3 and 0 the atoms ended in different forms in HSE06 and r²SCAN, so part of their difference is one of structure. With the passivant: In HSE06's charge +6 and +2 the stack has rebonded well beyond the defect, and an atom over 5 Å away has moved by over 1 Å. Its energy and levels include that rearrangement. "}]}]}